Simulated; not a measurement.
{"formula": "KNbV2O8", "space_group": "Pnma", "property": "spin–orbit splittings at the band edges", "method": {"name": "r²SCAN with spin–orbit coupling", "program": "dft", "known_error": "In our tests on 11 semiconductors with no atom heavier than tellurium, r²SCAN's split-off energies were typically 5% under the measured ones (in Carrier and Wei, arXiv:cond-mat/0403409), while its gaps are usually too narrow, and its spin splittings have had only one test against measurement (Sakano et al., arXiv:1205.3005)."}, "notes": ["The bands, and so the gap, were made self-consistent with spin–orbit coupling, with no atom moved.", "The crystal has an inversion, which with time reversal keeps every level twofold, so no band's spins are split.", "Coordinates of k are in the reciprocal axes of the conventional cell.", "The remaining notes are on the crystal's structure and ground state.", "In a chromate or an alkali metal's vanadate, the gap in r²SCAN can be too wide, as four were by 15 to 23% in our tests."], "values": {"r²SCAN_gap_without_the_coupling_eV": 2.92, "r²SCAN_gap_with_the_coupling_eV": 2.92, "valence_top_at": "near k = (0, 0.38, 0.42)", "conduction_bottom_at": "near k = (0, 0.27, 0)", "valence_spin_splitting_meV": 0, "valence_spin_splitting_coefficient_α_eV_Å": 0, "conduction_spin_splitting_meV": 0, "conduction_spin_splitting_coefficient_α_eV_Å": 0}, "structure": {"cell": {"a": 15.12, "b": 5.585, "c": 8.62}, "sites": [["K", "4c", 0.1263, 0.25, 0.0488], ["Nb", "4c", 0.3793, 0.25, 0.1784], ["V", "4c", 0.2113, 0.25, 0.4769], ["V", "4c", 0.4757, 0.25, 0.7867], ["O", "4c", 0.1301, 0.25, 0.3571], ["O", "4c", 0.3105, 0.25, 0.3699], ["O", "4c", 0.3923, 0.25, 0.6706], ["O", "4c", 0.443, 0.25, 0.9788], ["O", "8d", 0.0425, 0.0019, 0.76], ["O", "8d", 0.2036, 0.5072, 0.5905]], "relaxed_in": "r²SCAN", "starting_structure": "a calculated one from the Materials Project"}, "ground_state": {"method": "r²SCAN", "program": "dft", "energy_above_hull_meV_per_atom": 0, "magnetic_order": "none"}, "notes_on_the_results": {"notes": ["Without the coupling, neither edge is a threefold level that lies clear of the other bands, so no split-off energy is given."]}, "run_times": {"this_property": ["r²SCAN+SOC single point with band energies (48 atoms, 12 k-points, with a search for the band edges over many further k-points): 41 s on 16 vCPUs (AMD EPYC)."]}}